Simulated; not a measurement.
{"formula": "Ca2NF", "space_group": "I4_1/amd", "property": "relaxed structure and formation energy", "method": {"name": "r²SCAN", "program": "dft", "known_error": "On compounds other than oxides and halides in our tests, it missed measured formation enthalpies by 0.06 eV per atom and volumes by 1.6% on average. Its competing phases and elements may have used any of our builds. Put on one zero, their energies agreed within 0.13 meV per atom in nine of ten, but about one magnetic run in fifty ended in another state."}, "notes": ["A learned potential took the relaxation's first steps, and DFT finished it. No distortion of lower symmetry was looked for, except any that an order of spins or orbitals brings, so the crystal may be unstable against one.", "The hull is built from a list of measured and predicted phases of these elements, in the same method. Most of those were relaxed by a learned potential and then loosely by DFT, which in a few left the potential's cell as it was.", "The formation energy is relative to fcc Ca, N₂ molecules and F₂ molecules.", "The relaxed crystal is itself among the listed phases, one from the Materials Project.", "The gap in r²SCAN is typically 20 to 30% too narrow, by our tests."], "values": {"formation_energy_eV_per_atom": -2.265, "energy_above_hull_meV_per_atom": 0, "cohesive_energy_eV_per_atom": 4.72, "band_gap_eV": 2.22, "gap_is_direct": false, "least_direct_gap_eV": 2.42, "density_g_per_cm3": 3.07, "volume_Å3_per_atom": 15.28, "magnetic_order": "none", "dimensions_of_bonding": 3, "is_polar": false, "nearest_neighbours_Å": {"Ca–N": 2.36, "Ca–F": 2.45}, "neighbours": {"Ca": "3 N (1 at 2.36 and 2 at 2.45 Å) and 3 F (2 at 2.45 and 1 at 2.78 Å) [CaN₃F₃ octahedron, uneven bonds, angles 85 to 95°]", "N": "6 Ca (2 at 2.36 and 4 at 2.45 Å)", "F": "6 Ca (4 at 2.45 and 2 at 2.78 Å)"}, "shortest_distances_of_other_pairs_Å": {"Ca–Ca": 3.25}, "lowest_mixture_of_other_formulas": [{"formula": "Ca3NF3", "space_group": "Pm-3m", "share_of_atoms": 0.583, "formation_energy_eV_per_atom": -3.081, "structure_is_by_analogy": true}, {"formula": "Ca3N2", "space_group": "Ia-3", "share_of_atoms": 0.417, "formation_energy_eV_per_atom": -0.953, "structure_is_from": "the Materials Project"}], "energy_above_that_mixture_meV_per_atom": -71}, "structure": {"origin_choice": 2, "cell": {"a": 4.878, "c": 10.276}, "sites": [["Ca", "8e", 0, 0.25, 0.1043], ["N", "4a", 0, 0.75, 0.125], ["F", "4b", 0, 0.25, 0.375]], "relaxed_in": "r²SCAN", "before_relaxation": {"source": "a calculated one from the Alexandria database", "space_group": "I4_1/amd", "origin_choice": 2, "cell": {"a": 4.914, "c": 10.44}, "sites": [["Ca", "8e", 0, 0.25, 0.1024], ["N", "4a", 0, 0.75, 0.125], ["F", "4b", 0, 0.25, 0.375]]}}, "notes_on_the_results": {"notes": ["Through its 3 N and 3 F, Ca shares edges with 12 Ca, and corners with 6 Ca (Ca–N/F–Ca 170 to 180°).", "Another structure of this formula, one from the Materials Project in space group R-3m, lies 1 meV per atom above the crystal, which counts as a tie, and has nearly the same volume.", "No moments survive from a start with parallel spins.", "The band gap is indirect, from the zone-boundary point k = (0, 0, 1) to Γ. The least direct gap lies at the zone-boundary point k = (0, 0, 1). Here k is in the reciprocal axes of the conventional cell."]}, "run_times": {"relaxation_and_ground_state": ["The learned potential PET-MAD, first guess at the structure, which DFT may not use (8 atoms): 11 s on 4 vCPUs (AMD EPYC).", "r²SCAN single point, 2 runs (8 atoms): 6 s (75 k-points, spin-polarised) and 9 s (400 k-points) on 4 vCPUs (AMD EPYC).", "r²SCAN relaxation (8 atoms, 75 k-points, 6 steps): 9 s on 4 vCPUs (AMD EPYC).", "r²SCAN single point with band energies, 2 runs (8 atoms, 75 k-points): 5 s (bands at 7 k-points) and 9 s (bands at 55 k-points) on 4 vCPUs (AMD EPYC).", "Together these used 3.3 vCPU-minutes."]}}